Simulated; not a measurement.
{"formula": "Ag3ZnF7", "space_group": "Cm", "property": "magnetic ordering temperature, exchange couplings and magnons", "method": {"name": "r²SCAN fit to collinear orders' energies, with a classical Monte Carlo", "program": "The DFT code and UppASD 6.0.2", "known_error": "Our tests had too few crystals with such spins to give its error."}, "notes": ["These values belong to the calculated collinear order, which may well not be the real one, and another order would have others.", "The couplings are from the energies of collinear orders, with the relaxed crystal held. 21 runs were made, in cells of up to 22 atoms. The k-meshes have 72 to 144 points.", "The model leaves out anisotropy, which can hold a collinear order against a small gain.", "The Curie–Weiss temperature is much rougher than an ordering temperature, and can have the wrong sign where couplings compete.", "A coupling's neighbours are the number of such pairs that an atom of its first site has, on average.", "With the same couplings, quantum spins S would have mean-field and Curie–Weiss temperatures (S + 1)/S times as large as these classical ones.", "An element's sites are numbered as they come in the structure.", "The remaining notes are on the crystal's structure and ground state.", "r²SCAN can choose the wrong magnetic order, or give one to a crystal that really has none."], "caution": "The crystal's structure or ground state is in some doubt; see the notes after the results.", "values": {"neel_temperature_K": null, "mean_field_temperature_K": null, "curie_weiss_temperature_K": -72, "model_keeps_the_order": false, "magnon_bandwidth_meV": null, "mean_spins_with_what_they_induce_μB": {"Ag2": 1.0}, "chief_couplings": [{"pair": "Ag2–Ag2", "distance_Å": 3.5, "neighbours": 1, "spins": "opposed", "J_meV": 4.5}, {"pair": "Ag2–Ag2", "distance_Å": 3.8, "neighbours": 2, "spins": "opposed", "J_meV": 1.0}, {"pair": "Ag2–Ag2", "distance_Å": 4.26, "neighbours": 1, "spins": "opposed", "J_meV": -31.5}, {"pair": "Ag2–Ag2", "distance_Å": 5.31, "neighbours": 2, "spins": "opposed", "J_meV": 0.6}, {"pair": "Ag2–Ag2", "distance_Å": 5.42, "neighbours": 2, "spins": "parallel", "J_meV": 0.6}, {"pair": "Ag2–Ag2", "distance_Å": 5.57, "neighbours": 2, "spins": "parallel", "J_meV": 0.9}, {"pair": "Ag2–Ag2", "distance_Å": 6.57, "neighbours": 2, "spins": "parallel", "J_meV": 0.6}, {"pair": "Ag2–Ag2", "distance_Å": 7.02, "neighbours": 2, "spins": "opposed", "J_meV": 0.5}]}, "structure": {"cell": {"a": 7.563, "b": 7.767, "c": 5.572, "beta": 114.2}, "sites": [["Ag", "2a", 0, 0, 0], ["Ag", "4b", 0.0077, 0.2745, 0.5018], ["Zn", "2a", 0.5036, 0, 0.9999], ["F", "2a", 0.3341, 0, 0.1947], ["F", "2a", 0.6621, 0, 0.778], ["F", "2a", 0.9959, 0, 0.4585], ["F", "4b", 0.1429, 0.3019, 0.2446], ["F", "4b", 0.3713, 0.2045, 0.7591]], "relaxed_in": "r²SCAN", "starting_structure": "a calculated one from the Alexandria database"}, "ground_state": {"method": "r²SCAN", "program": "dft", "energy_above_hull_meV_per_atom": 63, "magnetic_order": "antiferromagnetic"}, "notes_on_the_results": {"notes": ["They are fitted to E = −Σ J e·e over pairs of unit vectors, so a positive J favours parallel spins. There are 12 couplings, out to 7.3 Å, which take in those of longer bonds. Of the couplings, 4 are too small to tell from none, and taken as none. The fit misses the energies by 0.53 meV per spin, where those energies span 37 meV per spin. With only 7 of the couplings it misses by 0.91, so the others may be standing in for something else, and the results are rough. Divalent silver is like divalent copper, for which KCuF₃ came out over four times too warm, and it has hardly been tested here. One of the orders lies 4.1 meV per spin below the calculated order.", "All of one atom's couplings add up to: Ag2 +26.9 meV. In such a sum each counts as positive where it favours this order. In the model, parallel spins lie 23 meV per spin above this order, with the structure held.", "Cooled in UppASD, the model ends in a spiral or canted state, 5.0 meV per spin below this order. That gain is 27.2% of the cooled state's energy. In that state the Ag2–Ag2 pairs at 3.50 Å that are opposed in this order have a mean cosine of +1.00, and the Ag2–Ag2 pairs at 3.80 Å that are opposed in this order have a mean cosine of +0.09.", "In a classical Monte Carlo (UppASD) the cooled state orders at 16 K, against 143 K in mean field. Since that state isn't the collinear order that was calculated, neither of its temperatures is given as a value. In one direction the order has next to no stiffness, so the Monte Carlo's figure depends much on the shape of the sample that was simulated, and isn't given as a value.", "The remaining notes are on the crystal's structure and ground state.", "Started from a learned potential's guess instead, DFT relaxes the crystal into another form, with space group P-1 and 13.65 Å³ per atom, which is 5 meV per atom lower.", "Without a U, the gap in r²SCAN of a compound with moments on an open d shell can be several times too narrow."]}, "run_times": {"this_property": ["r²SCAN single point, 20 runs (spin-polarised): from 10 s (11 atoms, 144 k-points) to 28 s (22 atoms, 72 k-points) on 16 vCPUs (AMD EPYC), summing to 7.6 min.", "r²SCAN single point (11 atoms, 144 k-points, spin-polarised): 31 s on 4 vCPUs (AMD EPYC).", "UppASD, classical Heisenberg Monte Carlo temperature scan with the model's ground state (2 spins and 14 couplings per cell, supercells of some thousands of spins): 42 s on 16 vCPUs (AMD EPYC).", "Together these used 2.2 vCPU-hours."]}}